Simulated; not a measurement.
{"step": "the O vacancy + H₂ → 2 H on its cations", "site": "a vacancy of O", "place": "1.8 Å into the amorphous HfO₂ from interface 2, amorphous InGaZn₄O₇ over amorphous HfO₂", "stack": "amorphous HfO₂ on amorphous InGaZn₄O₇", "series": ["the reactions of one O vacancy (at O108, a vacancy of O) in a stack of amorphous HfO₂ on amorphous InGaZn₄O₇, by the reagent", "the step the O vacancy + H₂ → 2 H on its cations, at the O vacancy of amorphous HfO₂ in a stack of amorphous HfO₂ on amorphous InGaZn₄O₇, by its depth at interface 2, amorphous InGaZn₄O₇ over amorphous HfO₂"], "model": "The clean cell has 263 atoms and is 11.0 × 11.0 Å in the plane. It repeats 14 Å of amorphous InGaZn₄O₇ and 12 Å of amorphous HfO₂, with no vacuum. The periodic stack has 14 Å of amorphous InGaZn₄O₇ and 12 Å of amorphous HfO₂, with two abrupt interfaces and no hydrogen. Both glasses were melted and quenched together, with walls to keep their cations from mixing, on the learned potential NEP89, and then annealed on the learned potential PET-MAD, while a restraint kept the layers from polarising along the normal. This one was chosen from 10 that r²SCAN relaxed, by their energies, gaps, built-in fields and odd coordinations. r²SCAN aged it by keeping whichever of 560 local disturbances lowered it, and relaxed its atoms and its period at a fixed area. It is one model of many possible local structures.", "method": "Plane-wave PAW DFT in our DFT code, with waves that fade out about a cutoff of 510 eV and end at 561, the one k-point (¼, ¼, ¼) and 0.01 eV of Gaussian smearing. A model of springs sketched routes for this step, with its possible partners and the sides from which they meet. PET-MAD and another learned potential followed those, and proposed 3 routes. The meta-GGA r²SCAN took a single point at each one's top, and relaxed the ends of the lowest 2, with all atoms free in a fixed lattice. It ran a climbing-image nudged elastic band of five inner images on 2 of them, and the one with about the lowest top is given, with a preference for the named bonds and for low ends. The values in the screened hybrid HSE06, the double range-separated hybrid HISS, r²SCAN+rVV10 and the GGA RPBE are single points on r²SCAN's structures. The periodic images of each stage's fitted dipole are removed by this study's own model of layered dielectrics. Every functional's start, top and end were solved with a search for lower electronic states. This is one step at one site of one model, and another mechanism can be lower. The energies have no vibrations, tunnelling or temperature.", "known_errors": "Against 10 measured activation energies of H₂'s reaction with dangling bonds and of the H's loss, with zero-point terms, HSE06 was 0.35 eV off on average (16% of their size). That missed our marks, but beat predicting no change between like cases. The others' mean misses were: HISS 0.36 eV (17%), r²SCAN 0.39 eV (18%). At the Si and Ge of a channel, its barriers counted from H₂ in the gas were on average 0.33 eV too low (21%), and its energies to free an H atom 0.48 eV too high (18%). Some of the measured barriers count from H₂ dissolved in the oxide, which could move that first error by 0.1 eV (6%) either way. Those are all in Si, SiGe, SiC or SiO₂, and no other material's, passivant's or step's energy was checked. In 162 cases drawn at random, a wider search from another seed found a top over 0.1 eV lower in r²SCAN for 11, by up to 1.05 eV (65% of its barrier). In 124 cases, VASP's r²SCAN barrier on the same structures differed by 0.01 eV on average (0.9%).", "notes": ["In r²SCAN O237 has left its own site at the start, and lies 0.5 Å from the vacancy's. So the vacancy has moved, and the energies that use the start include that move.", "The hybrids' values are single points on r²SCAN's path.", "In HSE06, HISS, r²SCAN, r²SCAN+rVV10 and RPBE the start has two electrons in the stack's own bands, or on atoms further from the site. Its energy then may depend on this thin cell, so no barrier or reaction energy uses it.", "In HSE06, HISS, r²SCAN, r²SCAN+rVV10 and RPBE the top has an electron in the stack's own bands, or on atoms further from the site. Its energy then may depend on this thin cell, so no barrier or reaction energy uses it."], "conventions": "The reaction energy is the end's less the start's. Each is this route's own local minimum, with the reactants or the products side by side, and their lowest form can lie well under it. Atoms keep their numbers in the clean stack, but for added ones and the site's own H, which follow those, and z runs across the layers. Each near atom is given in one periodic image, so a bond may cross the cell's edge. An IAO charge is an atom's charge in our DFT code's intrinsic atomic orbitals.", "bonds_in_r²SCAN": {"broken": ["Hf183–O237", "H264–H265"], "formed": ["Hf146–H264", "Hf179–H265"]}, "paths": {"r²SCAN": {"note": "These energies are of the electronic state that the band followed. With the atoms unmoved, the search for lower states lowered the top by 0.20 eV. Only the start, top and end were searched.", "distance_along_it_angstrom": [0.0, 0.03, 0.72, 2.11, 3.22, 4.14, 5.38], "uncorrected_energy_eV": [0.0, 0.0], "lengths_angstrom": {"Hf146–H264": [2.82, 2.82, 2.67, 2.64, 2.44, 2.26, 2.04], "Hf179–H264": [4.59, 4.59, 4.26, 3.78, 3.36, 2.97, 3.08], "Hf179–H265": [4.3, 4.29, 3.88, 3.07, 2.67, 2.16, 1.94], "Hf183–O237": [2.2, 2.2, 2.25, 2.51, 3.24, 3.23, 3.2], "Hf183–H265": [2.12, 2.12, 2.13, 2.44, 2.33, 2.07, 1.99], "H264–H265": [0.75, 0.75, 0.75, 0.75, 0.75, 1.08, 2.07]}}}, "hydrogen's_vibrations_in_r²SCAN": {"moving_atoms_with_all_others_held": ["H264", "H265"], "harmonic_modes_per_cm": {"start": [343, 378, 730, 1009, 1103, 4199], "top": ["901i", 696, 867, 1012, 1255, 1322], "end": [806, 923, 1127, 1223, 1465, 1717]}, "zero_point_energy_to_add_eV": {"barrier": {"H": -0.162, "D": -0.114}, "reverse_barrier": {"H": -0.131, "D": -0.092}, "reaction_energy": {"H": -0.031, "D": -0.022}}}, "electrons_in_HSE06": {"gap of amorphous InGaZn₄O₇, eV": 2.47, "start": {"iao_charges": {"H264": 0.06, "H265": 0.05, "Hf183": 1.46, "Hf146": 1.56, "Hf179": 1.5}}, "top": {"iao_charges": {"H264": -0.09, "H265": -0.12, "Hf183": 1.39, "Hf146": 1.51, "Hf179": 1.45}, "hirshfeld_spins": {"H265": 0.16, "Hf183": 0.16, "H264": 0.15, "Hf179": 0.12}}, "end": {"iao_charges": {"H264": -0.27, "H265": -0.35, "Hf183": 1.38, "Hf146": 1.49, "Hf179": 1.43}, "localised orbitals over the valence edge of amorphous InGaZn₄O₇": [{"eV": 0.83, "spin": "both", "filling": 1.0, "largest_shares": {"H265": 0.26, "H264": 0.18, "Hf183": 0.04, "O244": 0.04}}]}}, "ends_in_r²SCAN": {"start": [{"atom": "H264", "bonds_angstrom": {"H265": 0.752}}, {"atom": "H265", "bonds_angstrom": {"H264": 0.752, "Hf183": 2.115}, "bond_angles_degrees": [80.7]}, {"atom": "Hf183", "bonds_angstrom": {"O120": 1.978, "O244": 2.072, "H265": 2.115, "O186": 2.145, "O133": 2.155, "O237": 2.196, "O257": 2.316}}, {"atom": "Hf146", "bonds_angstrom": {"O211": 2.021, "O72": 2.065, "O135": 2.124, "O133": 2.138, "O237": 2.153, "O212": 2.351, "O224": 2.419}}, {"atom": "Hf179", "bonds_angstrom": {"O209": 2.008, "O242": 2.033, "O253": 2.035, "O229": 2.04, "O237": 2.262, "O198": 2.274}}], "end": [{"atom": "H264", "bonds_angstrom": {"Hf183": 1.937, "Hf146": 2.04}, "bond_angles_degrees": [109.2]}, {"atom": "H265", "bonds_angstrom": {"Hf179": 1.941, "Hf183": 1.99}, "bond_angles_degrees": [141.9]}, {"atom": "Hf183", "bonds_angstrom": {"H264": 1.937, "H265": 1.99, "O120": 2.006, "O133": 2.129, "O186": 2.139, "O244": 2.147, "O257": 2.353}}, {"atom": "Hf146", "bonds_angstrom": {"O211": 2.032, "H264": 2.04, "O133": 2.09, "O72": 2.117, "O237": 2.167, "O135": 2.198, "O224": 2.493, "O212": 2.52}}, {"atom": "Hf179", "bonds_angstrom": {"H265": 1.941, "O253": 2.034, "O209": 2.055, "O242": 2.075, "O229": 2.082, "O237": 2.142, "O198": 2.637}}]}, "near_atoms_in_r²SCAN_angstrom": {"start": {"H265": [-2.18, -0.13, 0.11], "H264": [-2.44, -0.38, -0.55], "Hf183": [-0.97, -1.85, -0.12], "Zn45": [0.27, 0.86, 2.12], "Hf179": [2.06, 0.44, -0.25], "O257": [-1.07, -0.46, 1.74], "O242": [0.83, 1.91, 0.41], "O237": [0.28, -0.48, -1.3], "O253": [2.38, -1.56, -0.47], "O198": [2.09, 0.05, 1.99], "Hf146": [-1.02, -0.05, -2.96], "O244": [0.14, -2.82, 1.34], "O133": [-1.91, -1.77, -2.06], "O186": [0.09, -3.34, -1.24], "O255": [-1.38, 3.13, -0.59], "O211": [-2.58, 0.94, -2.14], "O224": [-0.09, 2.18, -2.77], "Hf152": [1.64, -2.39, -2.15], "O229": [2.41, 1.58, -1.91], "Zn41": [-0.67, -2.06, 3.03], "O263": [-3.58, 1.51, 0.65], "In18": [-2.84, 0.55, 2.52], "O120": [-2.6, -2.95, 0.14], "O209": [3.89, 1.14, 0.18], "O212": [0.33, -1.85, -3.64], "O197": [-4.03, -0.97, 1.76], "O72": [0.04, 0.42, -4.68], "O214": [-4.66, -1.04, -1.22], "O135": [-2.51, -0.42, -4.42], "Hf148": [-5.23, 0.22, 0.38], "O184": [-1.93, 2.17, -4.84]}, "top, those over 0.1 Å from the start": {"H265": [0.0, 0.0, 0.0], "H264": [-0.85, 0.08, -0.66], "Zn45": [0.25, 0.85, 1.93], "Hf179": [2.08, 0.43, -0.38], "O257": [-1.19, -0.45, 1.85], "O242": [0.95, 2.02, 0.34], "O237": [1.0, -0.31, -2.11], "O253": [2.23, -1.62, -0.34], "O133": [-1.87, -1.69, -1.98], "O186": [0.11, -3.21, -1.22], "Hf152": [1.67, -2.29, -2.21], "O229": [2.61, 1.75, -1.92], "O120": [-2.63, -2.87, 0.21], "O212": [0.2, -2.03, -3.76]}, "end, those over 0.1 Å from the start": {"H265": [0.59, -0.54, 0.35], "H264": [-0.98, 0.08, -0.84], "Hf183": [-0.95, -1.71, -0.1], "Zn45": [0.29, 0.77, 1.85], "Hf179": [2.05, 0.45, -0.46], "O257": [-1.22, -0.43, 1.85], "O242": [0.91, 1.99, 0.34], "O237": [1.04, -0.31, -2.18], "O253": [2.56, -1.52, -0.57], "O198": [2.13, 0.09, 2.15], "O186": [0.21, -3.13, -1.21], "O211": [-2.62, 1.01, -2.24], "O224": [-0.06, 2.28, -2.76], "Hf152": [1.73, -2.28, -2.27], "O229": [2.58, 1.82, -1.94], "In18": [-2.9, 0.63, 2.49], "O120": [-2.62, -2.78, 0.19], "O212": [0.21, -2.04, -3.8]}}, "other_routes_in_r²SCAN": ["It came to the given one's energies again."], "run_times": ["r²SCAN relaxation in our DFT code (263 atoms): 108 s on 16 vCPUs (AMD EPYC).", "r²SCAN single point with a search for lower states in our DFT code, 6 runs (262 to 264 atoms): 170 to 574 s each on 32 vCPUs (AMD EPYC).", "sketches of the reaction's routes from a model of springs: 4 s on 2 vCPUs (AMD EPYC).", "searches for saddles and their ends with a learned potential, and not DFT (264 atoms): 47 s on one shared H100.", "r²SCAN single point in our DFT code, 3 runs (264 atoms): 79 to 154 s each on 16 vCPUs (AMD EPYC, Intel Xeon).", "r²SCAN relaxation of a reaction's end in our DFT code, 7 runs (262 to 264 atoms): 206 to 774 s each on 16 vCPUs (AMD EPYC, Intel Xeon).", "search of the reaction's routes with the learned potential PET-MAD (264 atoms): 1,804 s on 16 vCPUs (AMD EPYC).", "r²SCAN elastic band in our DFT code, 2 runs (264 atoms): 1,116 to 1,328 s each on 32 vCPUs (AMD EPYC).", "HSE06 single point with a search for lower states in our DFT code, 6 runs (262 to 264 atoms): 61 to 121 s each on one H200.", "HISS single point with a search for lower states in our DFT code, 6 runs (262 to 264 atoms): 78 to 133 s each on one H200.", "RPBE single point with a search for lower states in our DFT code, 6 runs (262 to 264 atoms): 84 to 530 s each on 32 vCPUs (AMD EPYC, Intel Xeon).", "r²SCAN+rVV10 single point with a search for lower states in our DFT code, 6 runs (262 to 264 atoms): 133 to 378 s each on 32 vCPUs (AMD EPYC, Intel Xeon).", "r²SCAN displacements of hydrogen in our DFT code, 3 runs (264 atoms): 435 to 1,166 s each on 16 vCPUs (AMD EPYC, Intel Xeon)."]}